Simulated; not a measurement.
{"formula": "Zr2TiPd4Sb4", "space_group": "I-42m", "property": "band gap under pressure", "method": {"name": "r²SCAN, from cells of slightly less and more volume with the shape and atoms relaxed, at 0 K", "program": "dft", "known_error": "In our tests of r²SCAN on nine mostly stiff crystals without moments, the gap's dE/d ln V was on average 1.0 eV from the measured one and its dE/dP 7 meV per GPa, though a soft crystal's error per GPa can be many times that."}, "notes": ["The slopes leave out spin–orbit coupling, which can change them."], "caution": "The crystal's structure or ground state is in some doubt; see the notes after the results.", "values": {"gap_slope_with_pressure_meV_per_GPa": 12.3, "gap_slope_with_log_volume_eV": -1.39, "least_direct_gap_slope_with_log_volume_eV": -1.11, "hydrostatic_bulk_modulus_GPa": 113}, "structure": {"cell": {"a": 6.287, "c": 12.426}, "sites": [["Zr", "4d", 0, 0.5, 0.25], ["Ti", "2a", 0, 0, 0], ["Pd", "8i", 0.2336, 0.2336, 0.1255], ["Sb", "4c", 0, 0.5, 0], ["Sb", "4e", 0, 0, 0.2634]], "relaxed_in": "r²SCAN", "starting_structure": "a calculated one from the Open Quantum Materials Database"}, "ground_state": {"method": "r²SCAN", "program": "dft", "energy_above_hull_meV_per_atom": 6, "band_gap_eV": 0.65, "band_gap_with_spin_orbit_eV": 0.65, "magnetic_order": "none"}, "notes_on_the_results": {"notes": ["With 2% less and more volume (steps of 0.02 in ln V), and the shape and atoms relaxed, the pressure changes by +2.37 and −2.15 GPa, which is a bulk modulus of 113 GPa. Each 1% of volume changes a by 0.34% and c by 0.33%.", "The r²SCAN gap changes by +28 meV when squeezed and by −28 meV when stretched, so dE/d ln V is −1.39 eV and dE/dP is 12.3 meV per GPa.", "The least direct gap changes by +21 meV when squeezed and by −23 meV when stretched, so its dE/d ln V is −1.11 eV and its dE/dP is 9.8 meV per GPa.", "The remaining notes are on the crystal's structure and ground state.", "Without spin–orbit coupling, a narrow gap in r²SCAN of a compound of Sb, Te, Hg or Tl can be too wide as well as too narrow."]}, "run_times": {"this_property": ["r²SCAN relaxation in a fixed cell, 5 runs (11 atoms, 147 k-points): from 9 s (1 step) to 17 s (4 steps) on 16 vCPUs (AMD EPYC), summing to 65 s.", "r²SCAN single point with band energies, 3 runs (11 atoms, 5×5×5 k-mesh, bands at 33 k-points): 44 to 49 s each on 4 vCPUs (AMD EPYC), summing to 2.3 min.", "Together these used 27 vCPU-minutes."]}}